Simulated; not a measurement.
{"formula": "SrPd2Sb2", "space_group": "I4/mmm", "property": "optical response and colour of a metal", "method": {"name": "r²SCAN", "program": "dft", "known_error": "In our tests on 21 metals, its reflectance near 633 nm missed the measured one by 4 percentage points in the median, but by 19 to 28 in copper, TiN and AuAl₂, and in an earlier test by 38 in VN."}, "notes": ["The spectrum is that of independent particles, without local fields or spin–orbit coupling. The free electrons' damping isn't calculated, but taken as 0.1 eV. The transitions between bands are smeared by 0.1 eV, and their lifetimes, which would smooth peaks and dips, are left out.", "A reflectance is a flat surface's at normal incidence, and the colour is that of its mirror reflection in daylight. They and ε are means over polarisations. The film is free-standing and has that mean ε, and the sunlight is AM1.5G. The sphere is far smaller than the wavelength, and a value for a range is a mean over photon energy.", "The lowest plasmon is taken as the first energy at which ε₁ rises through zero with an ε₂ under 2, or under 5 if that zero is sharp. The strongest peak of energy loss can lie far higher. Over 8 eV ε₁ often grazes zero, so the plasmon can be many eV wide, and another zero could have counted. Its energy hasn't been tested against measurement.", "The remaining notes are on the crystal's structure and ground state.", "A real form can lie above another if it is made at high pressure or temperature. DFT can also misrank two forms, as r²SCAN puts rutile above anatase, and hcp Co above bcc."], "caution": "The crystal's structure or ground state is in some doubt; see the notes after the results.", "values": {"unscreened_plasma_energy_of_free_electrons_eV": 5.15, "least_unscreened_plasma_energy_over_polarisations_eV": 4.6, "polarisation_of_plasmon_and_onset": "along c", "lowest_plasmon_eV": 11.81, "interband_onset_eV": null, "reflectance_percent": {"450 nm": 46, "550 nm": 44, "633 nm": 47, "650 nm": 47}, "permittivity_at_633_nm": {"ε1": -0.68, "ε2": 12}, "interband_ε2": {"0.5 eV": 22, "0.75 eV": 11, "1 eV": 8.3, "1.25 eV": 7.6, "1.5 eV": 10, "2 eV": 11, "3 eV": 9.8, "5 eV": 6.8}, "plasmonic_quality_−ε1/ε2_at_633_nm": 0.05, "colour_CIELAB": {"L*": 72, "a*": 3, "b*": -1, "C*": 3}, "sunlight_absorbed_by_an_opaque_piece_percent": 48, "daylight_through_a_10_nm_film_percent": 41, "width_of_hyperbolic_range_eV": 0.0, "absorption_of_a_small_sphere_in_water_um2_per_um3": {"400 to 700 nm": 21, "700 to 1350 nm": 11}, "mean_interband_ε2_from_800_to_2500_nm": 10}, "structure": {"cell": {"a": 4.648, "c": 11.011}, "sites": [["Sr", "2a", 0, 0, 0], ["Pd", "4d", 0, 0.5, 0.25], ["Sb", "4e", 0, 0, 0.3687]], "relaxed_in": "r²SCAN", "starting_structure": "a calculated one from the Materials Project"}, "ground_state": {"method": "r²SCAN", "program": "dft", "energy_above_hull_meV_per_atom": 12, "magnetic_order": "none"}, "notes_on_the_results": {"notes": ["The free electrons' plasma energy is 5.15 eV (4.6 across c and 6.1 along c). The plasmon is given for light polarised along c, where the crystal conducts best. That polarisation's ε₁ first rises through zero at 3.40 eV, but with an ε₂ of 3.1 that is too damped to count as a plasmon. With such a loss a zero counts only if its width is under a fifth of its energy, and this one's width is 0.74 eV. The lowest zero that is sharp, or has little loss, is the plasmon at 11.81 eV.", "Up to 8 eV, the mean ε₂ of the transitions between bands has local peaks of 13 at 1.8 eV and 11 at 2.8 eV. For light polarised along c, the ε₂ of the transitions between bands is already over 1 at 0.3 eV, the lowest energy that is looked at, so no onset is given. A clear window, in which it stays under 1 just above the plasmon, is looked for only where the plasmon lies under 5 eV.", "At 633 nm, by axis, ε is 2.8 + 11i across c and −7.7 + 16i along c. Depending on the polarisation, it reflects 39% across c and 61% along c, a contrast of 22 points.", "Between 0.5 and 5 eV, a small sphere of it in water absorbs with its most prominent peak at 3.18 eV, where its cross-section for each volume is 43 μm² per μm³ and ε is −1.9 + 3.7i for the polarisation that absorbs most. By 5 eV that cross-section has risen further, to 60. The sphere's plasmon needs ε₁ near −3.5 and a small ε₂.", "From 1.38 eV to 3.29 eV, ε₁ is negative for one polarisation and positive for another, and that is the widest of several such stretches. But to count as hyperbolic it has to be larger in size than ε₂ in both, and no such range is 0.05 eV wide. Within that stretch it comes nearest at 2.48 eV, where ε is 6.5 + 9.0i across c and −6.5 + 7.9i along c.", "The remaining notes are on the crystal's structure and ground state.", "The crystal lies 12 meV per atom above another structure of this formula, one from the Materials Project in space group P4/nmm."]}, "run_times": {"this_property": ["r²SCAN single point with independent-particle optics (5 atoms, 512 k-points, 49 empty bands): 3.4 min on 4 vCPUs (AMD EPYC)."]}}